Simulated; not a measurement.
{"formula": "Ca5Bi3F", "space_group": "I4/mcm", "property": "point defect", "of": {"defect": "Bi on F's site"}, "method": {"name": "HSE06 supercell at one k-point, with the atoms held where r²SCAN+rVV10 left them after a search in PBEsol, and corrected for its size", "program": "VASP 6.6.1, with our DFT code for the band gap and the permittivities, our DFT code for the step to the valence-band top, and pydefect 0.10.1 for the correction", "known_error": "This sort of defect wasn't checked systematically, but donors' levels deeper than 0.1 eV were 0.3 eV from measured ones on average, and anion vacancies' 0.5 eV. Any check of this hybrid's levels against measurement, here or in the notes, used r²SCAN's step from the supercell's highest filled level to the valence-band top. None was repeated with the hybrid's own step, which is used here. That step is calculated in our DFT code, and is taken to be the same in VASP."}, "notes": ["Charges from 0 to −2 were calculated, in a supercell of 72 atoms whose images lie 12.2 Å apart. There, at one mean-value k-point, away from Γ, VASP relaxed twelve defect structures with PBEsol, and then, with r²SCAN+rVV10, the best at each charge that the defect held. A relaxation stops, often at its first step in the second functional, once it is predicted to gain under 4 meV more in the first or 8 meV in the second, and that gain is counted. One that runs out of steps may have up to 50 meV left. The size correction (after Kumagai and Oba) uses a static permittivity of 18 to 25 by axis, from our DFT code's perturbation theory with r²SCAN. That functional gives this crystal a direct gap of only 0.48 eV, so the permittivity is a rough one, from a coarse k-mesh that avoids the points of high symmetry.", "The remaining notes are on the crystal's structure and ground state.", "Without spin–orbit coupling, the gap in r²SCAN+rVV10 of a compound of Pb, Bi or Po can be far wider than the real one, as it is in PbTe and Bi₂Te₃.", "With spin–orbit coupling a gap in r²SCAN+rVV10 is usually too narrow, so it needn't be nearer the real one than the gap without."], "values": {"host_band_gap_eV": 0.42, "stable_charges": [0, -1], "further_charges_may_be_stable": true, "transition_levels": [{"charges": "0/-1", "above_valence_band_eV": 0.26, "below_conduction_band_eV": 0.17}]}, "structure": {"cell": {"a": 8.601, "c": 13.937}, "sites": [["Ca", "4c", 0, 0, 0], ["Ca", "16l", 0.1466, 0.6466, 0.1421], ["Bi", "4a", 0, 0, 0.25], ["Bi", "8h", 0.3429, 0.8429, 0], ["F", "4b", 0, 0.5, 0.25]], "relaxed_in": "r²SCAN+rVV10", "starting_structure": "a guess, made by putting other elements into another crystal's structure, and relaxing or resizing it with learned potentials"}, "ground_state": {"method": "r²SCAN+rVV10", "program": "our DFT code", "energy_above_hull_meV_per_atom": 0, "magnetic_order": "none"}, "notes_on_the_results": {"notes": ["VASP then ran HSE06 on three of the defect's structures and on the perfect cell, with the atoms held. Those are the states that were stable in r²SCAN or might become so, and the hybrid hasn't tested any other charge. The valence-band top is the perfect cell's highest level, moved by HSE06's own step from its k-point to the true top, and the gap of 0.4 eV is HSE06's by our DFT code. Spin–orbit coupling is left out, and may narrow that gap by up to about 1 eV. The step from the perfect cell's highest filled level to the valence-band top is 0.38 eV, by two HSE06 runs in our DFT code on r²SCAN+rVV10's structures: the perfect supercell at its one k-point, and the crystal's own cell on a k-mesh. Having only one k-point shifts that level, usually downwards through the exact exchange, and counting the step from it cancels that error.", "As the Fermi level rises through the gap, the defect's charge goes from 0 to −1. (0/−1) lies 0.26 eV above the valence-band top and 0.17 eV below the conduction-band bottom. No positive state was found to be stable in the gap.", "Counting from the valence-band top, the study from r²SCAN+rVV10's energies, in the same gap, has (0/−1) at 0.19 eV.", "At a charge of −1, with one unpaired electron and 61% of the atoms' spin on four Ca and one Bi, it has 4 Ca at 2.95 to 3.11 Å and 2 Bi at 2.95 to 3.38 Å, where F had 4 Ca at 2.33 Å (of which 2 Ca are now 3.92 to 4.72 Å away), and lies 2.6 Å off the site, and one Bi atom has moved 1.0 Å away from the defect's site. At a charge of 0, it has 5 Ca at 2.91 to 3.53 Å and 2 Bi at 3.12 to 3.15 Å, where F had 4 Ca at 2.33 Å (of which 1 Ca is now 4.46 Å away), and lies 2.3 Å off the site, and one Ca atom has moved 0.9 Å off its site.", "No run was made at a positive charge, since the search stops where PBEsol shows no level of the defect's own for more holes, so such a state isn't ruled out.", "At a charge of −1 and 0 it has moved so far that it is really an interstitial beside a vacancy. Only the nearest neighbours are listed, so longer bonds may be left out."]}, "run_times": {"this_property": ["Our DFT code, r²SCAN single point, 2 runs (18 atoms): 12 s (16 k-points) and 19 s (75 k-points) on 4 vCPUs (AMD EPYC).", "Our DFT code, r²SCAN single point with band energies (18 atoms, 75 k-points, bands at 49 k-points): 19 s on 16 vCPUs (AMD EPYC).", "Our DFT code, r²SCAN single point with band energies (18 atoms, 75 k-points, bands at 3 k-points): 18 s on 4 vCPUs (AMD EPYC).", "Our DFT code, HSE06 single point with band energies (18 atoms, 32 k-points, bands at 1 k-point): 2.6 min on 16 vCPUs (AMD EPYC).", "Our DFT code, r²SCAN single point with band energies (18 atoms, 75 k-points, bands at 4 k-points): 16 s on 4 vCPUs (AMD EPYC).", "Our DFT code, r²SCAN DFPT permittivity and Born charges with their ground state (18 atoms, 16 k-points): 2.9 min on 16 vCPUs (AMD EPYC).", "Our DFT code, r²SCAN DFPT Γ-point phonons with their ground state (18 atoms, 16 k-points): 18 min on 16 vCPUs (AMD EPYC).", "pydefect, finite-size charge corrections, 12 runs: 2 to 3 s each on 4 vCPUs, summing to 27 s.", "Our DFT code, HSE06 single point of the perfect supercell for the step to the valence-band top (72 atoms, 1 k-point): 1.8 min on 16 vCPUs (Intel Xeon).", "Our DFT code, HSE06 single point with band edges for the step to the valence-band top (18 atoms, 64 k-points): 2.1 min on 16 vCPUs (Intel Xeon).", "Its runs, timed or not, include those on the perfect crystal, and the semilocal search for the defect's structures."]}}